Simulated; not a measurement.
{"formula": "La2MgHfO6", "space_group": "P2_1/c", "property": "orbital make-up of the electronic states", "method": {"name": "r²SCAN, with Löwdin's projections of the states", "program": "our DFT code", "known_error": "In our tests on 61 crystals, our DFT code and VASP agreed within 0.05 eV on a centre and 1 point on a share nine times in ten, but another choice of orbitals often changes a share by 10 to 60% of itself, and typically moves a centre by 0.1 eV, or by 0.3 for an early metal's d and 0.7 for a metal's p."}, "notes": ["Our DFT code projects the states on free atoms' orbitals, made orthogonal by Löwdin's method, and our own script averages over energy, so counts and shares are approximate.", "A shell's centre is the mean energy of the middle 80% of its filled states, over all its element's atoms, and its marks are the means around their 10% and 90% points. Its count includes its share of the bonds, so a formally empty shell has one too.", "What a shell has below the lowest energy that is counted, as in the 2s bands of N, O and F, is left out, so its count can be short.", "Energies are from the valence-band top, and states are counted down to −12 eV. A shell may have gaps between its marks, so its centre is a mean and needn't be a level. Weight in a distant band can pull a mark far out, and the centre too.", "The shares of the highest filled and the lowest empty state are means over any states that are degenerate with them. Those within 0.3 eV can differ, since a flatter band nearby can outweigh that state.", "The rest of the states lies in shells that aren't named, such as most elements' outer s, or in no orbital, as between the atoms. Most metals' empty p shells aren't projected on, so their neighbours' counts and shares take in part of that weight.", "The d shell of La is wide enough to take in part of the neighbours' states, so its weight in the filled states can be too high.", "The f shell of La is empty in the free atom, so its count is mixed in from other states, and its weight in the filled states depends much on the projection.", "r²SCAN puts the empty f levels of La too low, so their share of the lowest empty states can be too high.", "These states are calculated without spin–orbit coupling, which would split Hf 5d.", "The remaining notes are on the crystal's structure and ground state.", "The gap in r²SCAN is typically 20 to 30% too narrow, by our tests."], "values": {"filled_shells": {"La 5d": {"electrons_per_atom": 1.2, "centre_eV": -2.14, "lower_mark_eV": -3.4, "upper_mark_eV": -0.8}, "La 4f": {"electrons_per_atom": 0.2, "centre_eV": -1.23, "lower_mark_eV": -2.8, "upper_mark_eV": -0.3}, "Hf 5d": {"electrons_per_atom": 1.7, "centre_eV": -2.55, "lower_mark_eV": -3.5, "upper_mark_eV": -1.5}, "O 2p": {"electrons_per_atom": 4.9, "centre_eV": -1.56, "lower_mark_eV": -3.2, "upper_mark_eV": -0.3}}, "shares_within_0.3_eV_of_the_valence_band_top_percent": {"O 2p": 93, "La 5d": 2, "La 4f": 1, "the rest": 4}, "shares_within_0.3_eV_of_the_conduction_band_bottom_percent": {"La 4f": 58, "Hf 5d": 20, "La 5d": 14, "O 2p": 6, "the rest": 2}, "shares_of_the_highest_filled_state_percent": {"O 2p": 94, "La 5d": 1, "the rest": 5}, "shares_of_the_lowest_empty_state_percent": {"La 4f": 58, "Hf 5d": 25, "La 5d": 9, "O 2p": 5, "the rest": 3}}, "structure": {"cell": {"a": 5.66, "b": 5.761, "c": 9.833, "beta": 124.92}, "sites": [["La", "4e", 0.2384, 0.0419, 0.7489], ["Mg", "2a", 0, 0, 0], ["Hf", "2d", 0.5, 0, 0.5], ["O", "4e", 0.1581, 0.2042, 0.451], ["O", "4e", 0.2443, 0.7079, 0.4484], ["O", "4e", 0.3463, 0.0296, 0.2516]], "relaxed_in": "r²SCAN", "starting_structure": "a calculated one from the Alexandria database"}, "ground_state": {"method": "r²SCAN", "program": "our DFT code", "energy_above_hull_meV_per_atom": 0, "magnetic_order": "none"}, "run_times": {"this_property": ["Our DFT code, r²SCAN single point with density of states (20 atoms, 75 k-points, 700-point k-mesh for the density of states): 47 s on 16 vCPUs (AMD EPYC)."]}}